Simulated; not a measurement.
{"formula": "Nb2Zn2Al", "space_group": "Cmmm", "property": "relaxed structure and formation energy", "method": {"name": "r²SCAN", "program": "dft", "known_error": "On alloys and other crystals with few anions or none in our tests, it missed measured formation enthalpies by 0.05 eV per atom and volumes by 1.5% on average. Its competing phases and elements may have used any of our builds. Put on one zero, their energies agreed within 0.13 meV per atom in nine of ten, but about one magnetic run in fifty ended in another state."}, "notes": ["A learned potential took the relaxation's first steps, and DFT finished it. No distortion of lower symmetry was looked for, except any that an order of spins or orbitals brings, so the crystal may be unstable against one.", "The hull is built from a list of measured and predicted phases of these elements, in the same method. Most of those were relaxed by a learned potential and then loosely by DFT, which in a few left the potential's cell as it was.", "In our tests the cohesive energies of 22 transition metals missed by 0.4 eV per atom on average, and a compound carries its elements' errors in proportion.", "The states at the Fermi level are averaged over about 0.1 eV.", "The formation energy is relative to bcc Nb, hcp Zn and fcc Al.", "Our list of phases has no other structure of this formula, so none was compared."], "caution": "Some of these results are doubtful; see the notes after them.", "structure": {"cell": {"a": 4.228, "b": 12.837, "c": 2.915}, "sites": [["Nb", "4i", 0, 0.1059, 0], ["Zn", "4j", 0, 0.2993, 0.5], ["Al", "2c", 0.5, 0, 0.5]], "relaxed_in": "r²SCAN", "before_relaxation": {"source": "a calculated one from the Alexandria database", "space_group": "Cmmm", "cell": {"a": 4.275, "b": 12.94, "c": 2.926}, "sites": [["Nb", "4i", 0, 0.1052, 0], ["Zn", "4j", 0, 0.2994, 0.5], ["Al", "2c", 0.5, 0, 0.5]]}}, "values": {"formation_energy_eV_per_atom": -0.222, "energy_above_hull_meV_per_atom": 105, "cohesive_energy_eV_per_atom": 4.1, "band_gap_eV": 0.0, "states_at_fermi_level_per_eV_per_atom": 0.48, "unenhanced_sommerfeld_coefficient_mJ_per_K2_per_mol_of_atoms": 1.14, "density_g_per_cm3": 7.21, "volume_Å3_per_atom": 15.82, "magnetic_order": "none", "dimensions_of_bonding": 3, "is_polar": false, "nearest_neighbours_Å": {"Zn–Zn": 2.46, "Zn–Al": 2.58, "Nb–Nb": 2.72}, "neighbours": {"Nb": "3 Nb (1 at 2.72 and 2 at 2.92 Å), 6 Zn (4 at 2.84 and 2 at 2.88 Å) and 4 Al at 2.91 Å", "Zn": "4 Zn (2 at 2.46 and 2 at 2.92 Å), 1 Al at 2.58 Å and 6 Nb (4 at 2.84 and 2 at 2.88 Å)", "Al": "2 Zn at 2.58 Å (180° apart), 8 Nb at 2.91 Å and 2 Al at 2.92 Å [cuboctahedron]"}, "lowest_mixture_of_other_formulas": [{"formula": "Nb2Zn3Al", "space_group": "R-3m", "share_of_atoms": 0.8, "formation_energy_eV_per_atom": -0.321, "structure_is_from": "Alexandria"}, {"formula": "Nb2Al", "space_group": "P4_2/mnm", "share_of_atoms": 0.2, "formation_energy_eV_per_atom": -0.349, "structure_is_from": "the Materials Project"}], "energy_above_that_mixture_meV_per_atom": 105}, "notes_on_the_results": {"notes": ["In a separate calculation of its elastic constants at 0 K, a strain lowered the structure's energy, so it came out mechanically unstable. These values are for it undistorted.", "No lower state came from starting with parallel or opposed spins."]}, "run_times": {"relaxation_and_ground_state": ["The learned potential PET-MAD, first guess at the structure, which DFT may not use (5 atoms): 10 s on 4 vCPUs (AMD EPYC).", "r²SCAN single point, 8 runs: from 8 s (5 atoms, 384 k-points, light settings) to 19 s (5 atoms, 1,056 k-points) on 4 vCPUs (Intel Xeon), summing to 1.7 min.", "r²SCAN single point, 3 runs (10 atoms, 192 k-points, spin-polarised, light settings): 5 to 7 s each on 16 vCPUs, summing to 19 s.", "r²SCAN relaxation (5 atoms, 432 k-points, 6 steps): 17 s on 4 vCPUs (Intel Xeon).", "r²SCAN relaxation (5 atoms, 1,056 k-points, 5 steps): 10 s on 16 vCPUs (Intel Xeon).", "r²SCAN single point with band energies (5 atoms, 540 k-points, bands at 432 k-points): 18 s on 4 vCPUs (Intel Xeon).", "Together these used 18 vCPU-minutes."]}}